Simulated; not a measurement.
{"step": "CO2* → CO* + O*", "covered_by": "CO*, 10 in the cell, or 9.9 a nm²", "face": "Rh(111)", "about": "Part of a network of reactions for the thermal atomic layer deposition of Rh on itself. The slab was cut from the crystal at rev-vdW-DF2's lattice (a = 3.811 Å), and is 6.6 Å thick, with its lowest 50% of atoms held. In rev-vdW-DF2's tests of this slab with Cl, CO and an adatom, a finer k-mesh than the energies' moved an energy of adsorption by up to 0.01 eV (0.6%), a wider cell (where the site was the same) by 0.04 eV (2.1%), and more held layers by 0.06 eV (3.0%), where the percentages are of those energies' mean size. The clean slab has no moment in rev-vdW-DF2, but r²SCAN+rVV10 has a magnetic state that is 3 meV an atom lower, which isn't used.", "method": "Plane-wave PAW DFT in our DFT code. rev-vdW-DF2 made the structures and vibrations, from starts that learned potentials proposed, and r²SCAN+rVV10, optB88-vdW and RPBE are single points on those structures. optB88-vdW is close kin to rev-vdW-DF2, so their agreement shows little. RPBE has no dispersion, so it binds large fragments too weakly, to the slab and to each other. A star marks what is adsorbed. Energies are electronic, with no zero-point energy unless they say so. PET-MAD ran with D3 dispersion. The slab is Rh64, with its lowest 32 atoms held, in a cell of 1.01 nm² by 25 Å, with a dipole correction. Its k-mesh is 2×2 shifted for structures and 3×3 shifted for energies, which are extrapolated from a Gaussian smearing of 0.2 eV. Each energy had a search for lower electronic states. rev-vdW-DF2's also tested for a magnet, and the other methods have spin only where it found one. In a bond or a structure the slab's atoms are marked (s) and the layer's (l), and z is from the slab's highest atom under the layer alone. Atoms count as bonded within 1.22 times the sum of their covalent radii plus 0.1 Å, and hollows of different stacking aren't told apart. Wavenumbers are with the slab held still, so by the reduced mass the stretch of a bond to one of its atoms is too low, by up to about half where that atom is much the lighter. The layer is held still too, so the stretch of a heavy atom's bond to one of its light atoms can be several times too low. The layer's copies are spectators, and whatever the equation names is added to them. Every structure has that same count, which stay whole on the slab but are arranged anew, and its energy is taken against the layer alone, as its own search arranged it, which needn't be the lowest way. What is added can squeeze the spectators into the rest of a small cell, which can cost more than on a wide face at this coverage. Only a metal atom that is added, bare or in a complex, may bond to spectators, and not if one of its ligands is their like. Any other bond to one counts as another species, and so as another step. Whether such a layer would form, or last at a process's temperature, isn't tested here. Each reactant and product is at its lowest found, in a cell of its own with the whole layer.", "the_layer_alone_in_rev-vdW-DF2": {"copies_by_their_bonds": {"C to 3 Rh": 6, "C to 2 Rh": 2, "C to 1 Rh": 2}}, "search": "The learned potential PET-MAD began 18 scans and 40 guesses with the bonds half made, tried tops in 64 further arrangements of the spectators, and refined the lowest. DFT tried 2 of its lowest paths, and a lower one may exist. Moves between sites, of the spectators too, are taken to be faster than the step.", "known_errors": ["Against 15 barriers of small molecules on Ru, Rh, Ir and NiAl, derived from measurements (three are those of functionals that match molecular beams, one of them RPBE), the mean absolute error was 0.41 eV (46% of the mean size) in rev-vdW-DF2, 0.50 (55%) in r²SCAN+rVV10, 0.35 (39%) in optB88-vdW and 0.16 (18%) in RPBE. On average rev-vdW-DF2 put the 7 from the gas 0.56 eV (77%) too low, the 5 splittings on the surface 0.29 eV (31%) too low and the 3 recombinations 0.28 eV (22%) too high. In rev-vdW-DF2, 29 differences between them of over 0.2 eV (0.87 on average) were 58% off, and 86% had the right sign. So rev-vdW-DF2 missed our pass mark (0.2 eV and 25%, with differences under 50% off and 85% right in sign). RPBE met it. Trends between faces are barely tested. No measured case had a halogen, a precursor or a large ligand, or was on Mo or a silicide.", "That check is of clean faces. Among spectators only two values were checked, water's binding among O on Ru and CO's barrier to burning among O on Rh (with 0.44 of a layer, against the measured 0.5), and the mean absolute error was 0.18 eV (20% of the mean size) in rev-vdW-DF2, 0.33 (37%) in r²SCAN+rVV10, 0.18 (21%) in optB88-vdW and 0.27 (30%) in RPBE. These are too few for a pass.", "A lower arrangement may exist. A fragment that is no step's reactant has seldom had such a start.", "Of 161 random states and tops on covered faces, a search twice as long from another seed found one lower by over 0.1 eV for 29 (18%), by 1.12 eV at most, and only a higher one for 25. It found one for 1 of the 2 that had none.", "In 14 random cases with no spin in the narrower cells, VASP's r²SCAN+rVV10 gave the saddles' heights over their two ends within 0.008 eV of this program's on average (1.0% of their mean size), and 0.04 eV at worst."], "outcome": "The top is a saddle that was converged on DFT's forces, with a negative curvature along its mode. DFT relaxations from its two sides gave the structures before and after it. Those could stop at 0.05 eV/Å, so either may be a shelf and no true minimum.", "top_above_the_reactants_eV": {"covered": {"rev-vdW-DF2": 1.36, "r²SCAN+rVV10": 1.35, "optB88-vdW": 1.41, "RPBE": 1.95, "range": "0.60 eV, 40% of their mean size (0.06 eV without RPBE)"}, "clean": {"rev-vdW-DF2": 0.49, "r²SCAN+rVV10": 0.42, "optB88-vdW": 0.53, "RPBE": 0.98}}, "top_above_the_free_molecule_eV": {"covered": {"rev-vdW-DF2": 1.11, "r²SCAN+rVV10": 0.92, "optB88-vdW": 1.06, "RPBE": 2.38, "range": "1.46 eV, 107% of their mean size (0.19 eV without RPBE)", "signs": "agree"}, "clean": {"rev-vdW-DF2": 0.31, "r²SCAN+rVV10": 0.15, "optB88-vdW": 0.3, "RPBE": 1.08}}, "top_above_the_products_eV": {"covered": {"rev-vdW-DF2": 1.06, "r²SCAN+rVV10": 1.22, "optB88-vdW": 1.11, "RPBE": 1.09, "range": "0.16 eV, 14% of their mean size (0.16 eV without RPBE)"}, "clean": {"rev-vdW-DF2": 1.43, "r²SCAN+rVV10": 1.54, "optB88-vdW": 1.39, "RPBE": 1.36}}, "reaction_energy_eV": {"covered": {"rev-vdW-DF2": 0.3, "r²SCAN+rVV10": 0.13, "optB88-vdW": 0.3, "RPBE": 0.86, "range": "0.73 eV, 184% of their mean size (0.17 eV without RPBE)", "signs": "agree"}, "clean": {"rev-vdW-DF2": -0.95, "r²SCAN+rVV10": -1.12, "optB88-vdW": -0.86, "RPBE": -0.38}}, "rise_of_the_top_from_the_clean_face_eV": {"rev-vdW-DF2": 0.8, "r²SCAN+rVV10": 0.77, "optB88-vdW": 0.76, "RPBE": 1.3, "range": "0.54 eV, 60% of their mean size (0.04 eV without RPBE)", "signs": "agree"}, "rates": {"about": "By transition-state theory, at kT/h over the highest in free energy of the top and the two sides, with no tunnelling, diffusion or count of equivalent paths. Where two fragments meet, a constant is per site, and is to be multiplied by both coverages. The adsorbate's atoms vibrate harmonically on a rigid slab, with imaginary modes and those under 50 cm⁻¹ raised to that, which understates the entropy of what is loosely bound. They leave out the layer's own vibrations and the entropy of its arrangements.", "°C": [200, 300, 400], "forward": {"rev-vdW-DF2_zero_point_change_to_the_top_eV": -0.06, "rev-vdW-DF2_prefactor_over_the_top_at_300_°C_per_s": "1.3e+11", "log10_rate_constant_per_s": {"rev-vdW-DF2": [-2.7, -0.3, 1.4], "r²SCAN+rVV10": [-2.6, -0.2, 1.5], "optB88-vdW": [-3.2, -0.7, 1.0], "RPBE": [-8.9, -5.4, -3.0], "range": [6.3, 5.2, 4.5], "range_without_RPBE": [0.6, 0.5, 0.5]}}, "backward": {"rev-vdW-DF2_zero_point_change_to_the_top_eV": -0.03, "rev-vdW-DF2_prefactor_over_the_top_at_300_°C_per_s": "5.7e+12", "log10_rate_constant_per_s": {"rev-vdW-DF2": [1.7, 3.7, 5.0], "r²SCAN+rVV10": [0.0, 2.3, 3.8], "optB88-vdW": [1.2, 3.2, 4.7], "RPBE": [1.4, 3.4, 4.8], "range": [1.7, 1.4, 1.2], "range_without_RPBE": [1.7, 1.4, 1.2]}}, "from_the_gas": {"about": "Of an ideal gas that is trapped at every collision, and then either leaves or takes this step, on 15 sites a nm². It assumes a free way to where the path begins, which may be a ready hole in the layer, so the real chance may be orders of magnitude lower.", "collisions_per_site_and_s_at_10_Pa": [12000.0, 11000.0, 10000.0], "log10_chance_per_collision_if_the_way_in_is_free": {"rev-vdW-DF2": [-15.1, -13.0, -11.5], "r²SCAN+rVV10": [-13.1, -11.3, -10.0], "optB88-vdW": [-14.5, -12.5, -11.0], "RPBE": [-28.6, -24.1, -20.9], "range": [15.5, 12.8, 10.9], "range_without_RPBE": [2.0, 1.7, 1.5]}}}, "in_rev-vdW-DF2": {"apart": {"CO2*": "no bond to the slab", "CO*": "C to 1 Rh", "O*": "O to 3 Rh"}, "along_the_path": {"before": {"eV_against_the_top_on_the_structures_mesh": -0.41, "parting_O1–C2_Å": 1.32, "bonded": "O to 2 Rh; C to 1 Rh"}, "top": {"eV_against_the_top_on_the_structures_mesh": 0.0, "parting_O1–C2_Å": 1.82, "bonded": "O to 2 Rh; C to 1 Rh"}, "after": {"eV_against_the_top_on_the_structures_mesh": -1.09, "parting_O1–C2_Å": 3.1, "bonded": "O to 3 Rh; C to 1 Rh"}}, "at_the_top": {"bonds_to_the_slab_Å": {"O1–Rh(s)": [2.02, 2.02], "C2–Rh(s)": [1.95]}, "own_bonds_Å": {"C2–O3": 1.16}, "bader_charge_e": -0.61, "bader_charges_e": {"O1": -0.69, "C2": 1.12, "O3": -1.05}, "work_function_eV": {"the_layer_alone": 7.07, "with_it": 7.11}, "wavenumbers_cm-1": "397i 118 148 293 334 404 473 578 1932", "to_the_nearest_spectators_Å": ["C2–C(l) 3.02", "C2–C(l) 3.02", "C2–C(l) 3.37"], "structure_Å": "O1 0.00 0.00 1.42; C2 1.55 -0.90 1.72; O3 1.80 -1.04 2.84; Rh(s) -0.66 -1.14 -0.12; Rh(s) 0.65 1.14 -0.12; Rh(s) 2.01 -1.16 -0.16; C(l) 2.14 2.04 1.34; C(l) -0.70 -2.87 1.34; C(l) 2.02 -4.22 1.37"}}, "notes": ["In RPBE the reactant lies above the free molecule at this structure, so barriers and rates from that state mean little there."], "run_times": ["a search for a fragment's layers with the learned potential PET-MAD (104 atoms): 1,546 s on 16 vCPUs (AMD EPYC).", "anneals by molecular dynamics, and relaxations with a learned potential, and not DFT (84 atoms): 80 s on one shared H100.", "relaxations with a learned potential, and not DFT (84 atoms): 2 s on one shared H100.", "rev-vdW-DF2 relaxation of a slab in our DFT code, 4 runs (84 atoms): 51 to 101 s each on 16 vCPUs (AMD EPYC).", "rev-vdW-DF2 single point on a slab in our DFT code, with a search for lower electronic states, 3 runs (84 to 87 atoms): 80 to 469 s each on 16 vCPUs (AMD EPYC, Intel Xeon).", "a search for a fragment's poses with the learned potential PET-MAD (67 atoms): 192 s on 16 vCPUs (AMD EPYC).", "a search for a step's saddles with the learned potential PET-MAD, 2 runs (67 to 87 atoms): 517 to 1,293 s each on 16 vCPUs (AMD EPYC).", "a search for a fragment's poses among spectators with the learned potential PET-MAD (87 atoms): 492 s on 16 vCPUs (AMD EPYC).", "rev-vdW-DF2 search for a saddle and its ends in our DFT code, with the learned potential PET-MAD choosing the steps (87 atoms): 1,102 s on 16 vCPUs (Intel Xeon).", "r²SCAN+rVV10 single point on a slab in our DFT code, with a search for lower electronic states, 2 runs (84 to 87 atoms): 171 to 380 s each on 16 vCPUs (AMD EPYC, Intel Xeon).", "optB88-vdW single point on a slab in our DFT code, with a search for lower electronic states, 2 runs (84 to 87 atoms): 48 to 69 s each on 16 vCPUs (AMD EPYC).", "RPBE single point on a slab in our DFT code, with a search for lower electronic states, 2 runs (84 to 87 atoms): 43 to 56 s each on 16 vCPUs (AMD EPYC).", "rev-vdW-DF2 force constants of an adsorbate by finite differences in our DFT code (87 atoms): 369 s on 16 vCPUs (AMD EPYC)."]}